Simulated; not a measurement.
{"formula": "Pb2CdTeO6", "space_group": "C2/c", "property": "pair of antisites", "of": {"defect": "Cd and Pb on each other's sites", "charge": 0}, "method": {"name": "r²SCAN supercell, relaxed in a fixed cell", "program": "dft", "known_error": "It wasn't checked against measurement; in our tests larger cells changed it by up to 0.52 eV, and may change it by more where the two atoms aren't neighbours or leave their sites."}, "notes": ["Two nearby atoms of unlike elements, from among Cd, Pb and Te, were exchanged in a supercell of 60 atoms that repeats every 10.0 Å, and all atoms were relaxed in the fixed cell.", "Only the neutral defect was calculated, though in a crystal with a gap a charged one may cost less.", "The values leave out spin–orbit coupling.", "The remaining notes are on the crystal's structure and ground state.", "The gap of an oxide of Zn, Cd, In or tetravalent Sn in r²SCAN is often half the real one."], "values": {"energy_to_exchange_two_nearby_atoms_eV": 0.8}, "structure": {"cell": {"a": 10.112, "b": 5.728, "c": 10.21, "beta": 107.28}, "sites": [["Pb", "8f", 0.1294, 0.2304, 0.6219], ["Cd", "4e", 0, 0.2552, 0.25], ["Te", "4c", 0.25, 0.25, 0], ["O", "8f", 0.0992, 0.1992, 0.0785], ["O", "8f", 0.1553, 0.05, 0.8493], ["O", "8f", 0.1642, 0.4733, 0.3998]], "relaxed_in": "r²SCAN", "starting_structure": "a calculated one from the Open Quantum Materials Database"}, "ground_state": {"method": "r²SCAN", "program": "dft", "energy_above_hull_meV_per_atom": 5, "magnetic_order": "none"}, "notes_on_the_results": {"notes": ["The cheapest pair is Cd–Pb (3.63 Å), whose exchange takes 0.80 eV.", "The mean distance to the atoms that were nearest to each site goes from 2.31 to 2.45 Å with Pb on Cd's site (6 O) and from 2.51 to 2.33 Å with Cd on Pb's site (4 O, which end at 2.22 to 2.43 Å). The distances that shorten by 0.4 Å or more, to under 3.6 Å, are 1 Cd–O from 2.77 to 2.29 Å and 1 O–Pb from 3.15 to 2.72 Å.", "The crystal's gap in r²SCAN is 2.47 eV, and the swap leaves no level deep in it, and no free electrons or holes. Its filled levels lie up to about 0.1 eV above the valence band.", "One Cd lies 5.7 Å away, about as far as the supercell reaches, yet its bond to one O, which is 4.3 Å from the defect, goes from 2.37 to 2.51 Å. So the distortion may be that of the defect and its copies together, and a lone one's may differ. A learned potential (PET-OMat) gave DFT its first guesses, and found no other low minimum by pushing the atoms around this pair, leaving aside any in which it goes back. Also relaxed: Cd–Pb (3.49 Å), 0.03 eV higher; Cd–Pb (3.59 Å), 0.08 eV higher; Cd–Pb (3.62 Å), 0.25 eV higher. Further pairs were relaxed only with that potential, which puts Pb–Te (3.67 Å), Pb–Te (3.39 Å), Pb–Te (3.58 Å) and 4 more higher, though it can misrank them."]}, "run_times": {"this_property": ["The learned potential PET-OMat, relaxations of a supercell with an antisite pair (60 atoms, 11 defect positions): 69 s on 16 vCPUs (AMD EPYC).", "r²SCAN relaxation in a fixed cell, 5 runs (60 atoms, 8 k-points): from 25 s (5 steps) to 32 s (6 steps) on 16 vCPUs (AMD EPYC), summing to 2.4 min.", "r²SCAN single point, 11 runs (60 atoms): from 21 s (8 k-points, spin-polarised) to 44 s (3×3×3 k-mesh) on 16 vCPUs (AMD EPYC), summing to 5.7 min.", "r²SCAN single point (20 atoms, 81 k-points): 18 s on 4 vCPUs (AMD EPYC).", "Together these used 2.5 vCPU-hours.", "Its runs, timed or not, include those on the perfect crystal."]}}